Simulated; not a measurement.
{"formula": "As2Se3", "space_group": "P-1", "property": "point defect", "of": {"defect": "F on Se's site", "site": ["Se", "2i", 0.3219, 0.7824, 0.8853]}, "method": {"name": "DD-RSH-CAM supercell at one k-point, with the atoms held where r²SCAN+rVV10 left them after a search in PBEsol, and corrected for its size", "program": "VASP 6.6.1, with our DFT code for the band gap and the permittivities, and pydefect 0.10.1 for the correction", "known_error": "Seventeen donors' levels were 0.19 eV from measured ones on average, but the six deeper than 0.1 eV were 0.4 off and the worst 1.7."}, "notes": ["Only the nearest neighbours are listed, so longer bonds may be left out.", "The remaining notes are on the crystal's structure and ground state.", "The gap in r²SCAN+rVV10 is typically 20 to 30% too narrow, by our tests."], "caution": "Some of these results are doubtful; see the notes after them.", "structure": {"cell": {"a": 6.063, "b": 9.103, "c": 10.547, "alpha": 102.12, "beta": 102.63, "gamma": 89.73}, "sites": [["As", "2i", 0.0573, 0.1292, 0.1643], ["As", "2i", 0.1786, 0.8173, 0.3373], ["As", "2i", 0.3925, 0.6878, 0.6667], ["As", "2i", 0.3942, 0.3701, 0.8275], ["Se", "2i", 0.0545, 0.2848, 0.8804], ["Se", "2i", 0.0854, 0.0779, 0.3829], ["Se", "2i", 0.2316, 0.3792, 0.2438], ["Se", "2i", 0.2604, 0.4275, 0.6104], ["Se", "2i", 0.3219, 0.7824, 0.8853], ["Se", "2i", 0.4955, 0.881, 0.2551]], "relaxed_in": "r²SCAN+rVV10", "starting_structure": "a guess, made by putting other elements into another crystal's structure, and relaxing or resizing it with learned potentials"}, "values": {"host_band_gap_eV": 2.14, "stable_charges": [1, -1], "transition_levels": [{"charges": "+1/-1", "above_valence_band_eV": 1.04, "below_conduction_band_eV": 1.1}]}, "ground_state": {"method": "r²SCAN+rVV10", "program": "our DFT code", "energy_above_hull_meV_per_atom": 21, "magnetic_order": "none"}, "notes_on_the_results": {"notes": ["Charges from +1 to −1 were calculated, in a supercell of 60 atoms whose images lie 11.0 Å apart. There, at one mean-value k-point, away from Γ, VASP relaxed 13 defect structures with PBEsol, and then, with r²SCAN+rVV10, the best at each charge that the defect held. A relaxation stops, often at its first step in the second functional, once it is predicted to gain under 4 meV more in the first or 8 meV in the second, and that gain is counted. One that runs out of steps may have up to 50 meV left. The size correction (after Kumagai and Oba) uses a static permittivity of 7.2 to 10.2 by axis. Of three sites it is on the one that is lowest at a charge of +1, by 0.09 and 0.30 eV in PBEsol. Its other charges were started only there, and on another site its levels may differ. Of the six sites that Se has, only three were calculated.", "VASP then ran DD-RSH-CAM on three of the defect's structures and on the perfect cell, with the atoms held. Those are the states that were stable in r²SCAN or might become so, and the hybrid hasn't tested any other charge. The valence-band top is the perfect cell's highest level, moved by r²SCAN's step from its k-point to the true top, and the gap of 2.1 eV is DD-RSH-CAM's by our DFT code. DD-RSH-CAM's share of exact exchange falls from 100% at short range to 13% at long range, which is the inverse of the crystal's electronic permittivity, and is half way between at 0.4 Å.", "As the Fermi level rises through the gap, the defect's charge goes from +1 to −1. (+1/−1) lies 1.04 eV above the valence-band top and 1.10 eV below the conduction-band bottom. It takes more than one electron at once (negative U), and there the charge 0 lies 0.25 eV higher.", "Counting from the valence-band top, the study from r²SCAN+rVV10's energies, in HSE06's gap of 1.9 eV, has (+1/−1) at 0.69 eV. That puts (+1/−1) 1.21 eV below HSE06's conduction-band bottom.", "At a charge of +1, it has 1 As at 1.79 Å, where Se had 2 As at 2.42 Å (of which 1 As is now 3.10 Å away), and lies 0.8 Å off the site, and one As atom has moved 1.0 Å away from the defect's site. At a charge of −1, it has 1 As at 1.98 Å, where Se had 2 As at 2.42 Å (of which 1 As is now 3.16 Å away), and lies 1.5 Å off the site, and one As atom has moved 1.4 Å towards the defect's site.", "At a charge of 0, DD-RSH-CAM leaves a force of 1.1 eV/Å, net of any in the perfect cell, on an atom of a localised state that misses being stable by 0.25 eV, so that state might gain up to some tenths of an eV by relaxing.", "The remaining notes are on the crystal's structure and ground state.", "The crystal lies 21 meV per atom above another structure of this formula, a measured one (COD 9011471) in space group P2_1/c."]}, "run_times": {"this_property": ["Our DFT code, r²SCAN DFPT permittivity and Born charges with their ground state (20 atoms, 36 k-points, further k-points of its own for the field's response): 2.0 min on 16 vCPUs (AMD EPYC).", "Our DFT code, RPA@r²SCAN dielectric matrix at one q-point with its ground state (20 atoms, 2 k-points, 2,315 empty bands, 100 eV screening cutoff): 2.5 min on 16 vCPUs (Intel Xeon).", "Our DFT code, DD-RSH-CAM single point (20 atoms, 30 k-points): 9.0 min on 32 vCPUs (Intel Xeon).", "Our DFT code, DD-RSH-CAM's screened stand-in single point with band energies (20 atoms, 30 k-points, bands at 4 k-points): 13 min on 32 vCPUs (Intel Xeon).", "Our DFT code, r²SCAN single point (20 atoms, 24 k-points): 25 s on 4 vCPUs (AMD EPYC).", "Our DFT code, r²SCAN single point (20 atoms, 72 k-points): 20 s on 16 vCPUs (AMD EPYC).", "Our DFT code, r²SCAN single point with band energies, 3 runs (20 atoms, 24 k-points): from 15 s (bands at 15 k-points) to 26 s (bands at 84 k-points) on 16 vCPUs (AMD EPYC), summing to 61 s.", "Our DFT code, HSE06 single point with band energies (20 atoms, 30 k-points, bands at 4 k-points): 6.8 min on 32 vCPUs (Intel Xeon).", "Our DFT code, r²SCAN single point with band energies (20 atoms, 45 k-points, bands at 4 k-points): 17 s on 16 vCPUs (Intel Xeon).", "Our DFT code, r²SCAN DFPT Γ-point phonons, permittivity and Born charges with their ground state (20 atoms, 36 k-points, further k-points of its own for the field's response): 4.5 min on 16 vCPUs (Intel Xeon).", "pydefect, finite-size charge corrections, 14 runs: 2 to 3 s each on 4 vCPUs (AMD EPYC), summing to 37 s.", "Its runs, timed or not, include those on the perfect crystal, and the semilocal search for the defect's structures."]}}